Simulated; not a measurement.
{"formula": "Ag2CdGeS4", "space_group": "I-42m", "property": "Seebeck coefficient against doping and temperature", "of": {"carriers": "electrons"}, "method": {"name": "Boltzmann equation at a constant relaxation time, on HSE06's bands with spin–orbit coupling, as our own script fitted them to its levels and r²SCAN's", "program": "The DFT code and BoltzTraP2 26.3.1", "known_error": "In our tests on 16 doped crystals with gaps under 1 eV in r²SCAN, it missed 66 measured coefficients by 20 μV/K in the median, and nine in ten by under 70."}, "notes": ["BoltzTraP2 interpolated the bands from 141 k-points that symmetry leaves distinct, and misses further points near the edges by about 1 meV.", "Each mass is that of one parabolic band with as many electrons and the same conductivity or Seebeck coefficient.", "The values without an axis are for grains of all orientations side by side.", "While one sign of carrier conducts, the coefficient depends on how the relaxation time changes with energy, and not on its length. The second set of values has scattering in proportion to the density of states, which in doped crystals missed measurements by more, nearly always falling short, and sometimes had the wrong sign.", "The highest power factor is sought among the dopings of 10¹⁷ to 10²¹ per cm³ that give the coefficient the carriers' own sign, and leave the Fermi level within 0.5 eV of the gap.", "Doping only moves the Fermi level in the static crystal's bands, which is crude at 10²¹ per cm³. Phonon drag and polarons are left out, and whether the crystal can be so doped or so heated isn't calculated.", "The remaining notes are on the crystal's structure and ground state.", "r²SCAN puts Cu's and Ag's filled d levels too high, so such a compound's gap is typically 0.6 to 1.1 eV too narrow, and can close."], "caution": "Some of these results are doubtful; see the notes after them.", "structure": {"cell": {"a": 5.607, "c": 11.712}, "sites": [["Ag", "4d", 0, 0.5, 0.25], ["Cd", "2a", 0, 0, 0], ["Ge", "2b", 0, 0, 0.5], ["S", "8i", 0.2248, 0.2248, 0.3848]], "relaxed_in": "r²SCAN", "starting_structure": "a calculated one from the Alexandria database"}, "values": {"net_doping_per_cm3": [1e+18, 1e+19, 1e+20, 1e+21], "seebeck_coefficient_microvolt_per_K": {"300 K": [-280, -111, -30, null], "600 K": [-371, -185, -60, null], "900 K": [-427, -236, -88, null]}, "seebeck_coefficient_with_scattering_by_density_of_states_microvolt_per_K": {"300 K": [-229, -74, -10, null], "600 K": [-316, -134, -23, null], "900 K": [-367, -178, -38, null]}, "seebeck_coefficient_by_axis_microvolt_per_K": {"a": {"300 K": [-280, -111, -30, null], "600 K": [-370, -185, -59, null], "900 K": [-427, -236, -87, null]}, "c": {"300 K": [-280, -112, -30, null], "600 K": [-371, -186, -60, null], "900 K": [-428, -237, -89, null]}}, "conductivity_over_relaxation_time_1e18_per_ohm_m_s": {"300 K": [0.14, 1.4, 10, null], "600 K": [0.13, 1.3, 10, null], "900 K": [0.12, 1.2, 9.9, null]}, "conductivity_over_relaxation_time_by_axis_1e18_per_ohm_m_s": {"a": {"300 K": [0.15, 1.4, 11, null], "600 K": [0.14, 1.3, 11, null], "900 K": [0.13, 1.2, 10, null]}, "c": {"300 K": [0.13, 1.3, 9.9, null], "600 K": [0.12, 1.2, 9.7, null], "900 K": [0.12, 1.1, 9.4, null]}}, "undoped_seebeck_coefficient_microvolt_per_K": {"900 K": -660}, "undoped_seebeck_coefficient_with_scattering_by_density_of_states_microvolt_per_K": {"900 K": -892}, "undoped_seebeck_coefficient_by_axis_microvolt_per_K": {"a": {"900 K": -649}, "c": {"900 K": -684}}, "undoped_conductivity_over_relaxation_time_1e18_per_ohm_m_s": {"900 K": 0.00029}, "undoped_conductivity_over_relaxation_time_by_axis_1e18_per_ohm_m_s": {"a": {"900 K": 0.00031}, "c": {"900 K": 0.00027}}, "undoped_carriers_of_each_sign_per_cm3": {"900 K": 2100000000000000.0}, "fermi_level_above_the_conduction_band_bottom_eV": {"300 K": [-0.01, 0.08, 0.35, null], "600 K": [-0.09, 0.05, 0.34, null], "900 K": [-0.19, 0.0, 0.32, null]}, "conductivity_mass_in_electron_masses": {"300 K": [0.2, 0.21, 0.27, null], "600 K": [0.21, 0.22, 0.28, null], "900 K": [0.23, 0.23, 0.28, null]}, "seebeck_mass_in_electron_masses": {"300 K": [0.19, 0.19, 0.22, null], "600 K": [0.19, 0.2, 0.22, null], "900 K": [0.2, 0.2, 0.22, null]}, "highest_power_factor_over_relaxation_time_1e10_W_per_m_K2_s": {"300 K": 1.7, "600 K": 4.7, "900 K": 8.4}, "doping_at_that_power_factor_per_cm3": {"300 K": 7e+18, "600 K": 2e+19, "900 K": 4e+19}, "seebeck_coefficient_at_that_power_factor_microvolt_per_K": {"300 K": -137, "600 K": -135, "900 K": -137}, "gap_of_these_bands_eV": 1.63}, "ground_state": {"method": "r²SCAN", "program": "dft", "energy_above_hull_meV_per_atom": 15, "magnetic_order": "none"}, "notes_on_the_results": {"notes": ["The bands are r²SCAN's, corrected by a fit to HSE06's own levels at 38 k-points. Near the edges the fit misses a point that is left out of it by about 2 meV, on average.", "The bands have a gap of 1.63 eV, against a gap of 0.93 eV in r²SCAN with spin–orbit coupling.", "Within 0.3 eV of their bottom, the conduction bands have minima at Γ (one valley).", "The undoped values hang on the gap, and the coefficient above all on the assumption that electrons and holes have the same relaxation time. At 900 K they hold only for a perfect crystal, since a real one's defects can outnumber so few carriers. At 900 K the coefficient can be tens of μV/K off, since the sums count no state over 18 kT from the Fermi level. At 300 and 600 K the gap is too wide for the sums to give them.", "A null Seebeck coefficient at one doping is where the Fermi level would lie over 0.5 eV beyond the gap, which wasn't calculated.", "The remaining notes are on the crystal's structure and ground state.", "The crystal lies 15 meV per atom above another structure of this formula, one from the Materials Project in space group Pna2_1."]}, "run_times": {"this_property": ["r²SCAN+SOC single point with band energies, 4 runs (8 atoms, 5×5×5 k-mesh): from 10 s (bands at 7 k-points) to 25 s (bands at 101 k-points) on 16 vCPUs (AMD EPYC), summing to 59 s.", "r²SCAN+SOC single point with band energies, 2 runs (8 atoms, 5×5×5 k-mesh): 20 s (bands at 3 k-points) and 24 s (bands at 6 k-points) on 4 vCPUs (AMD EPYC).", "Gaussian-process model of a hybrid's correction to the bands, 3 runs: 1 to 2 s each on 4 vCPUs (AMD EPYC), summing to 5 s.", "HSE06+SOC single point with band energies, 2 runs (8 atoms, 3×3×3 k-mesh, light settings): 88 s (bands at 14 k-points) and 2.4 min (bands at 18 k-points) on 16 vCPUs (AMD EPYC).", "BoltzTraP2, band interpolation and Boltzmann transport (8 atoms, 10 bands, 141 irreducible k-points): 11 s on 4 vCPUs (AMD EPYC).", "BoltzTraP2, band interpolation and search for valleys (8 atoms, 10 bands, 141 irreducible k-points): 10 s on 4 vCPUs (AMD EPYC).", "Together these used 81 vCPU-minutes."]}}